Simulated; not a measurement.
{"material": "amorphous Ta₀.₉Be₀.₁O₂.₃₅ on monolayer MoS₂", "family": "amorphous insulators on monolayer channels", "design": {"channel": "MoS2", "host": "Ta", "guest": "Be", "share": 0.1, "nitrogen": 0}, "what": "one periodic stack of amorphous Ta₀.₉Be₀.₁O₂.₃₅ and monolayer MoS₂, with two interfaces", "formula": "Be3Mo12Ta30H8O82S24", "method": "A stack is periodic, with one perfect trigonal prismatic sheet of 12 formula units between the two faces of a film of the insulator. The film was melted and quenched alone by the learned potential PET-MAD, with every mass set to 25 u, and four hydrogens on each face, which extra anions balance (two H₂O in an oxide). Restraints kept it within 21 Å, the anions apart, and each hydrogen on an anion near its face. That potential, with D3's dispersion, laid the sheet on the film and set the stack's height. Then r²SCAN+rVV10 relaxed its atoms for up to about eight steps at Γ, and r²SCAN at one other k-point lined up the sheet and the film's middle by the potentials at their atoms. The insulator's edges are medians over 6 cells of the glass alone, which PET-MAD quenched and r²SCAN relaxed. They are from PBE0 with 1/ε∞ of exact exchange, in one snapshot of PET-MAD's zero-point and 300 K vibrations. The sheet is cut from the 2H crystal, as r²SCAN+rVV10 relaxes that. Its edges are the free sheet's in HSE06, each moved as spin–orbit coupling moves r²SCAN's. The code is our DFT code, but for the crystal, the spin–orbit shifts and the glass's ε∞, which are VASP's.", "check_against_measurements": {"summary": "This method failed its check, against 20 barriers for holes by photoemission on MoS₂ and WS₂ of one or more layers. A change of insulator was 1.31 eV off (root mean square), where 0.5 was allowed and predicting no change gives 1.28. The values were 1.0 eV off, and the worst, one each of TiO₂ and ZnO, 2.5 eV. Three changes of channel on silica were 0.95 eV off, against 0.57. Six conduction edges by internal photoemission were from 0.4 eV too low to 1.4 eV too high. These figures are from before hydrogen was tethered to the anions in the melt. The channel's gap, which the barrier for electrons subtracts, is unchecked, as are the density, the permittivity and the bonds.", "properties": {}}, "caveats": ["The barriers rest on the dipoles of the film's faces, which the potential and the assumed amount of hydrogen set, and the standard errors leave that out. The potential feels no long-range field, and nothing keeps a film unpolarised. So a stack's barriers are for the film's middle, between faces whose own can differ by 2 eV. An insulator that is grown on a sheet may meet it quite differently, and its screening of the sheet's gap isn't included.", "A stack has a gap if r²SCAN gives it over 0.3 eV at its one k-point. The others are averaged in, and the mean is unsound if they are the majority.", "By our own rule, a cell is partly crystallised if its cations' strongest Bragg peak is over half a perfect crystal's. Glassy ones have 0.15 to 0.4 of it, and some lie between.", "The hybrid's gaps of these glasses can miss those of real films by about 2 eV either way. Silica's is 9.9 eV against a measured 8.9 (Afanas'ev and Stesmans, 2000).", "The quick quench leaves defects in some films, such as molecules of water, or silicon with under four anions."], "this_stack": {"electron_barrier_ev": 0.843, "hole_barrier_ev": 2.533, "r2scan_gap_at_one_k_point_ev": 2.135}, "mean_of_all_stacks": {"electron_barrier_ev": 1.167, "hole_barrier_ev": 2.209, "percent_with_a_gap": 100.0}, "partly_crystallised": false, "strongest_bragg_peak_of_the_cations": 0.274, "closest_pair_across_without_hydrogen": {"atoms": "S–O", "angstrom": 2.9}, "hydrogens_on_no_anion": 0, "oxygens_with_two_or_more_hydrogens": 2, "quench_ps": 14.7, "structure_from_learned_potential": {"lattice_angstrom": [[11.0, 0.0, 0.0], [-5.5, 9.526, 0.0], [0.0, 0.0, 26.142]], "sites_fractional": [["Mo", 0.1714, 0.6776, 0.0557], ["S", 0.8392, 0.3457, 0.9956], ["S", 0.8393, 0.3454, 0.1145], ["Mo", 0.339, 0.0117, 0.0555], ["S", 0.0058, 0.6785, 0.9959], ["S", 0.0049, 0.6784, 0.1148], ["Mo", 0.1717, 0.1782, 0.0553], ["S", 0.839, 0.8449, 0.9957], ["S", 0.8387, 0.8451, 0.1146], ["Mo", 0.3387, 0.5124, 0.0551], ["S", 0.0054, 0.1783, 0.9957], ["S", 0.005, 0.1787, 0.1145], ["Mo", 0.5059, 0.8446, 0.0552], ["S", 0.1722, 0.5124, 0.9958], ["S", 0.1718, 0.5112, 0.1147], ["Mo", 0.5062, 0.3463, 0.0558], ["S", 0.1726, 0.0115, 0.9959], ["S", 0.1717, 0.0117, 0.1148], ["Mo", 0.6724, 0.6784, 0.0552], ["S", 0.3392, 0.3454, 0.9959], ["S", 0.338, 0.3465, 0.1145], ["Mo", 0.839, 0.0112, 0.0552], ["S", 0.5058, 0.6785, 0.9957], ["S", 0.5058, 0.6782, 0.1146], ["Mo", 0.6729, 0.1784, 0.0549], ["S", 0.3379, 0.844, 0.9965], ["S", 0.3392, 0.8451, 0.115], ["Mo", 0.8391, 0.5121, 0.0553], ["S", 0.5055, 0.1805, 0.9966], ["S", 0.5071, 0.1787, 0.1146], ["Mo", 0.0053, 0.8446, 0.0554], ["S", 0.6723, 0.5118, 0.9958], ["S", 0.6733, 0.513, 0.1149], ["Mo", 0.0058, 0.3454, 0.055], ["S", 0.6726, 0.0111, 0.9957], ["S", 0.6729, 0.012, 0.1145], ["Ta", 0.7337, 0.3033, 0.7781], ["Ta", 0.7694, 0.3136, 0.4302], ["O", 0.0391, 0.1943, 0.7182], ["O", 0.9079, 0.0822, 0.5485], ["O", 0.3762, 0.2111, 0.2148], ["O", 0.4172, 0.0162, 0.669], ["O", 0.3846, 0.2972, 0.6586], ["O", 0.4871, 0.0253, 0.9101], ["O", 0.9437, 0.8096, 0.4392], ["O", 0.1919, 0.2949, 0.3832], ["O", 0.3324, 0.3166, 0.7635], ["O", 0.8618, 0.4308, 0.8227], ["O", 0.7372, 0.9533, 0.7403], ["Ta", 0.2346, 0.8902, 0.6891], ["O", 0.5187, 0.2648, 0.5399], ["Ta", 0.0947, 0.581, 0.3607], ["O", 0.9502, 0.9085, 0.7381], ["O", 0.1781, 0.0404, 0.3984], ["O", 0.3976, 0.3419, 0.4593], ["O", 0.5576, 0.8984, 0.3432], ["Ta", 0.8893, 0.0118, 0.692], ["O", 0.1711, 0.1037, 0.3019], ["Ta", 0.7017, 0.4549, 0.6219], ["O", 0.4143, 0.8556, 0.4292], ["O", 0.8877, 0.3497, 0.7274], ["O", 0.0299, 0.7588, 0.6718], ["O", 0.2068, 0.0442, 0.7075], ["O", 0.7645, 0.8052, 0.6676], ["O", 0.3677, 0.0819, 0.8089], ["O", 0.2099, 0.5627, 0.4163], ["Ta", 0.4841, 0.0882, 0.5241], ["O", 0.3064, 0.0191, 0.4972], ["O", 0.5416, 0.0282, 0.5843], ["O", 0.1861, 0.5344, 0.7316], ["Ta", 0.062, 0.6612, 0.5894], ["O", 0.8024, 0.7969, 0.5335], ["O", 0.5785, 0.5174, 0.6079], ["O", 0.5489, 0.8669, 0.6532], ["O", 0.9094, 0.9087, 0.3463], ["O", 0.3935, 0.5706, 0.8003], ["O", 0.8595, 0.5516, 0.5811], ["O", 0.6679, 0.2721, 0.6363], ["O", 0.769, 0.541, 0.6829], ["O", 0.597, 0.5375, 0.5077], ["O", 0.75, 0.4209, 0.4808], ["O", 0.7189, 0.6059, 0.3239], ["Be", 0.4577, 0.3651, 0.517], ["O", 0.4743, 0.8441, 0.2391], ["O", 0.6951, 0.9087, 0.8427], ["O", 0.9276, 0.4556, 0.3993], ["O", 0.5743, 0.787, 0.5561], ["O", 0.4524, 0.525, 0.3811], ["O", 0.3075, 0.9599, 0.2484], ["O", 0.0396, 0.5039, 0.637], ["Ta", 0.0497, 0.1114, 0.3577], ["Ta", 0.6059, 0.9674, 0.4115], ["O", 0.8026, 0.1025, 0.6539], ["Ta", 0.0553, 0.4021, 0.6914], ["O", 0.2486, 0.7839, 0.6244], ["O", 0.4215, 0.8468, 0.8297], ["Ta", 0.9632, 0.9408, 0.5633], ["Ta", 0.6217, 0.0906, 0.6601], ["O", 0.9702, 0.1891, 0.3172], ["O", 0.634, 0.1244, 0.7298], ["O", 0.6298, 0.3363, 0.3891], ["O", 0.0692, 0.4623, 0.3121], ["Ta", 0.3061, 0.4276, 0.4326], ["O", 0.4574, 0.3305, 0.3104], ["Ta", 0.1367, 0.9375, 0.4555], ["O", 0.9557, 0.089, 0.4239], ["O", 0.7093, 0.599, 0.4194], ["Ta", 0.2769, 0.7096, 0.4716], ["Ta", 0.5777, 0.4628, 0.362], ["Ta", 0.2383, 0.2272, 0.7056], ["O", 0.0567, 0.8267, 0.5668], ["Ta", 0.5956, 0.744, 0.707], ["Ta", 0.416, 0.8927, 0.2999], ["O", 0.6732, 0.1493, 0.8242], ["O", 0.4866, 0.7995, 0.747], ["O", 0.3439, 0.6046, 0.5994], ["O", 0.4596, 0.5751, 0.6834], ["O", 0.9992, 0.009, 0.6317], ["O", 0.7344, 0.146, 0.3879], ["O", 0.1567, 0.7709, 0.4452], ["O", 0.441, 0.069, 0.3235], ["Ta", 0.8686, 0.7358, 0.3729], ["Ta", 0.3038, 0.6797, 0.7904], ["O", 0.1564, 0.3456, 0.4856], ["Ta", 0.8806, 0.7193, 0.7233], ["O", 0.2617, 0.7477, 0.3287], ["O", 0.8715, 0.2564, 0.478], ["O", 0.5337, 0.4603, 0.8549], ["Ta", 0.6166, 0.7184, 0.5001], ["Be", 0.988, 0.5757, 0.8122], ["O", 0.9998, 0.6932, 0.3488], ["O", 0.6716, 0.6579, 0.7555], ["Ta", 0.3484, 0.1489, 0.2838], ["O", 0.1393, 0.6166, 0.8262], ["O", 0.2527, 0.8033, 0.744], ["Ta", 0.6122, 0.9595, 0.7989], ["O", 0.4117, 0.6234, 0.4775], ["O", 0.6131, 0.375, 0.7684], ["O", 0.5948, 0.1037, 0.4669], ["O", 0.674, 0.8632, 0.4468], ["O", 0.0813, 0.0388, 0.5049], ["Ta", 0.4286, 0.7995, 0.5949], ["O", 0.3825, 0.842, 0.5269], ["O", 0.9481, 0.6649, 0.7758], ["Ta", 0.5099, 0.4786, 0.7911], ["Ta", 0.9856, 0.1809, 0.4867], ["O", 0.3476, 0.3661, 0.556], ["Be", 0.6986, 0.5205, 0.471], ["Ta", 0.3761, 0.4488, 0.6179], ["O", 0.1337, 0.6237, 0.5318], ["O", 0.1926, 0.353, 0.6557], ["H", 0.3995, 0.3041, 0.2042], ["H", 0.9975, 0.2891, 0.3112], ["H", 0.2741, 0.9333, 0.2139], ["H", 0.4545, 0.8507, 0.2037], ["H", 0.3999, 0.1449, 0.8378], ["H", 0.3513, 0.9941, 0.8232], ["H", 0.5718, 0.093, 0.8927], ["H", 0.4532, 0.9409, 0.8894]]}, "structure_after_r2scan": {"lattice_angstrom": [[11.0, 0.0, 0.0], [-5.5, 9.526, 0.0], [0.0, 0.0, 26.142]], "sites_fractional": [["Mo", 0.172, 0.7142, 0.0517], ["S", 0.8395, 0.3818, 0.9912], ["S", 0.8387, 0.3807, 0.1108], ["Mo", 0.3396, 0.0485, 0.0509], ["S", 0.006, 0.7144, 0.9916], ["S", 0.0053, 0.7146, 0.1112], ["Mo", 0.1724, 0.2144, 0.0515], ["S", 0.8392, 0.8811, 0.9915], ["S", 0.8395, 0.8815, 0.111], ["Mo", 0.3388, 0.5481, 0.0517], ["S", 0.006, 0.2145, 0.9916], ["S", 0.0054, 0.2143, 0.111], ["Mo", 0.5057, 0.8815, 0.051], ["S", 0.1728, 0.5482, 0.9917], ["S", 0.1718, 0.5474, 0.1113], ["Mo", 0.5063, 0.382, 0.0517], ["S", 0.1727, 0.0482, 0.9914], ["S", 0.1728, 0.0476, 0.1109], ["Mo", 0.6727, 0.7147, 0.0513], ["S", 0.3393, 0.3817, 0.992], ["S", 0.3389, 0.381, 0.1115], ["Mo", 0.839, 0.0478, 0.0513], ["S", 0.5054, 0.7141, 0.9916], ["S", 0.5061, 0.7154, 0.111], ["Mo", 0.6725, 0.2147, 0.0508], ["S", 0.3378, 0.8801, 0.9918], ["S", 0.3394, 0.8821, 0.1111], ["Mo", 0.839, 0.5479, 0.0513], ["S", 0.506, 0.217, 0.9918], ["S", 0.5069, 0.2145, 0.1106], ["Mo", 0.006, 0.8813, 0.0512], ["S", 0.6724, 0.5479, 0.9916], ["S", 0.6731, 0.5486, 0.1112], ["Mo", 0.0058, 0.3812, 0.0513], ["S", 0.6725, 0.0478, 0.9911], ["S", 0.6723, 0.0482, 0.1108], ["Ta", 0.741, 0.2956, 0.7792], ["Ta", 0.7706, 0.3064, 0.4373], ["O", 0.043, 0.1821, 0.7184], ["O", 0.9082, 0.067, 0.5492], ["O", 0.4052, 0.2135, 0.2252], ["O", 0.4224, 0.9998, 0.6716], ["O", 0.387, 0.2856, 0.6584], ["O", 0.4729, 0.0599, 0.8989], ["O", 0.9407, 0.7901, 0.4408], ["O", 0.182, 0.2813, 0.382], ["O", 0.3355, 0.3061, 0.7638], ["O", 0.8627, 0.4215, 0.8259], ["O", 0.7399, 0.9436, 0.7427], ["Ta", 0.2368, 0.8763, 0.69], ["O", 0.51, 0.2504, 0.5347], ["Ta", 0.0844, 0.5724, 0.363], ["O", 0.9553, 0.8988, 0.7394], ["O", 0.1721, 0.0282, 0.3972], ["O", 0.4222, 0.3591, 0.4482], ["O", 0.5608, 0.8926, 0.3432], ["Ta", 0.89, 0.0, 0.6932], ["O", 0.1618, 0.0883, 0.3015], ["Ta", 0.7075, 0.4477, 0.6247], ["O", 0.4195, 0.8487, 0.4312], ["O", 0.9006, 0.3473, 0.7303], ["O", 0.0327, 0.7464, 0.6739], ["O", 0.2111, 0.0323, 0.7068], ["O", 0.7637, 0.7929, 0.6707], ["O", 0.3719, 0.0716, 0.8061], ["O", 0.2028, 0.5491, 0.4182], ["Ta", 0.4797, 0.0736, 0.5235], ["O", 0.3053, 0.0058, 0.4925], ["O", 0.542, 0.0186, 0.5842], ["O", 0.1962, 0.5311, 0.7293], ["Ta", 0.0678, 0.6529, 0.5907], ["O", 0.8005, 0.78, 0.5337], ["O", 0.5817, 0.5065, 0.61], ["O", 0.5549, 0.8569, 0.6529], ["O", 0.8973, 0.8918, 0.3483], ["O", 0.4027, 0.5645, 0.7973], ["O", 0.8646, 0.5493, 0.5844], ["O", 0.6706, 0.2623, 0.6325], ["O", 0.7729, 0.5286, 0.6865], ["O", 0.5918, 0.524, 0.5134], ["O", 0.7616, 0.4232, 0.4869], ["O", 0.6962, 0.5728, 0.336], ["Be", 0.459, 0.3591, 0.5145], ["O", 0.4537, 0.8103, 0.2421], ["O", 0.6964, 0.8891, 0.846], ["O", 0.9257, 0.4469, 0.4044], ["O", 0.5779, 0.7869, 0.5506], ["O", 0.4355, 0.5259, 0.3776], ["O", 0.2997, 0.9427, 0.2534], ["O", 0.0439, 0.4938, 0.6371], ["Ta", 0.0415, 0.0965, 0.3566], ["Ta", 0.6109, 0.9611, 0.4108], ["O", 0.8064, 0.0924, 0.6551], ["Ta", 0.0625, 0.3939, 0.6915], ["O", 0.2536, 0.7721, 0.6255], ["O", 0.4251, 0.8307, 0.8328], ["Ta", 0.9605, 0.9242, 0.5637], ["Ta", 0.6245, 0.0818, 0.659], ["O", 0.9614, 0.1753, 0.3169], ["O", 0.6447, 0.134, 0.7264], ["O", 0.6277, 0.324, 0.3986], ["O", 0.0545, 0.451, 0.315], ["Ta", 0.2956, 0.4245, 0.4281], ["O", 0.4373, 0.3028, 0.327], ["Ta", 0.1337, 0.9234, 0.4537], ["O", 0.9517, 0.0762, 0.4243], ["O", 0.6957, 0.6012, 0.4301], ["Ta", 0.2792, 0.7037, 0.4723], ["Ta", 0.5514, 0.4368, 0.3775], ["Ta", 0.2416, 0.2153, 0.7061], ["O", 0.0628, 0.8184, 0.568], ["Ta", 0.5948, 0.731, 0.7104], ["Ta", 0.4092, 0.8752, 0.3012], ["O", 0.6853, 0.1375, 0.8231], ["O", 0.4881, 0.797, 0.7467], ["O", 0.3534, 0.5963, 0.5985], ["O", 0.4626, 0.566, 0.6832], ["O", 0.9952, 0.9924, 0.6324], ["O", 0.7395, 0.1433, 0.3913], ["O", 0.1567, 0.7573, 0.4419], ["O", 0.4344, 0.0494, 0.3285], ["Ta", 0.8528, 0.7189, 0.3759], ["Ta", 0.3079, 0.6705, 0.7909], ["O", 0.1641, 0.3252, 0.485], ["Ta", 0.8834, 0.7086, 0.7263], ["O", 0.258, 0.7342, 0.3331], ["O", 0.8793, 0.2499, 0.4824], ["O", 0.5357, 0.4519, 0.8566], ["Ta", 0.6176, 0.7046, 0.4966], ["Be", 0.9902, 0.5634, 0.8147], ["O", 0.9849, 0.6787, 0.3498], ["O", 0.675, 0.6468, 0.7574], ["Ta", 0.3448, 0.1339, 0.2901], ["O", 0.1414, 0.5997, 0.8256], ["O", 0.2522, 0.7976, 0.7479], ["Ta", 0.6153, 0.9438, 0.8032], ["O", 0.4104, 0.6147, 0.4773], ["O", 0.6196, 0.3676, 0.77], ["O", 0.6004, 0.0956, 0.4696], ["O", 0.6766, 0.8524, 0.4441], ["O", 0.0776, 0.0205, 0.5045], ["Ta", 0.4378, 0.791, 0.5942], ["O", 0.3751, 0.8339, 0.5286], ["O", 0.9524, 0.6558, 0.7786], ["Ta", 0.5136, 0.4645, 0.7925], ["Ta", 0.987, 0.1665, 0.4877], ["O", 0.349, 0.3558, 0.5545], ["Be", 0.7053, 0.5198, 0.479], ["Ta", 0.3795, 0.4367, 0.6171], ["O", 0.1341, 0.6137, 0.5318], ["O", 0.1964, 0.3419, 0.6555], ["H", 0.41, 0.2919, 0.2071], ["H", 0.9854, 0.2748, 0.3118], ["H", 0.2746, 0.9181, 0.2181], ["H", 0.4723, 0.8202, 0.2059], ["H", 0.4028, 0.0863, 0.8418], ["H", 0.3055, 0.9717, 0.8061], ["H", 0.5705, 0.1231, 0.8915], ["H", 0.4585, 0.9674, 0.8913]]}, "definitions": "The barrier for holes is the channel's valence edge less the insulator's, and that for electrons is the insulator's conduction edge less the channel's. By our own rule, the glass's valence edge passes over one filled level for every 20 anions, which in oxides usually puts it 0.2 to 0.7 eV under the highest, and with nitrogen can put it further. Its conduction edge passes over up to as many empty levels that are spread over fewer than ten atoms.", "run_times": ["r²SCAN and HSE06 on the channel in our DFT code, 2 runs (3 to 12 atoms): 8 to 30 s each on 16 vCPUs (AMD EPYC, Intel Xeon).", "melt, quench and vibrations of the glass with PET-MAD, 6 runs (97 atoms): 1,395 to 1,918 s each on 4 vCPUs (AMD EPYC).", "r²SCAN relaxation of the glass in our DFT code, 6 runs (97 atoms): 263 to 558 s each on 16 vCPUs (AMD EPYC, Intel Xeon).", "levels of the glass in our DFT code, once with HSE06 and twice with dielectric-dependent PBE0, 6 runs (97 atoms): 185 to 330 s each on 16 vCPUs (AMD EPYC).", "melt and quench of the film with PET-MAD, 16 runs (123 atoms): 1,360 to 2,225 s each on 4 vCPUs (AMD EPYC).", "relaxation of the sheet on the film with PET-MAD and D3, 16 runs (159 atoms): 484 to 1,127 s each on 4 vCPUs (AMD EPYC).", "r²SCAN+rVV10 relaxation of the stack in our DFT code, 16 runs (159 atoms): 62 to 156 s each on 16 vCPUs (AMD EPYC, Intel Xeon)."]}